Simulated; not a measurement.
{"formula": "CuGe2As3", "space_group": "Imm2", "property": "Bader charges", "method": {"name": "r²SCAN, with Bader's analysis of the density", "program": "our DFT code", "known_error": "In our tests on over 100 crystals, our DFT code's and VASP's mean charges of an element differed by 0.01 e in the median, and by about 0.3 e at most, in perchlorates, where our DFT code's match a calculation with all the electrons."}, "notes": ["A Bader charge is not an oxidation state: in a salt it's usually smaller, and in an alloy it also counts how the atoms share the space.", "Our own script averages the atoms' charges, and gives any maximum of the density on a bond between two like atoms of a non-metal or metalloid to those atoms.", "Electrons between the atoms, as in an electride, count as an atom's unless the density has a maximum there."], "values": {"mean_charges_e": {"Cu": 0.21, "Ge": 0.47, "As": -0.38}, "mean_basin_volumes_Å3": {"Cu": 15.7, "Ge": 19.8, "As": 25.6}}, "structure": {"cell": {"a": 3.97, "b": 11.835, "c": 5.62}, "sites": [["Cu", "2a", 0, 0, 0], ["Ge", "4d", 0, 0.3362, 0.0214], ["As", "2b", 0, 0.5, 0.2801], ["As", "4d", 0, 0.1598, 0.2534]], "relaxed_in": "r²SCAN", "starting_structure": "a calculated one from the Alexandria database"}, "ground_state": {"method": "r²SCAN", "program": "our DFT code", "energy_above_hull_meV_per_atom": 6, "magnetic_order": "none"}, "notes_on_the_results": {"notes": ["The remaining notes are on the crystal's structure and ground state.", "The crystal lies 6 meV per atom above another structure of this formula, one from Alexandria in space group Cc."]}, "run_times": {"this_property": ["Our DFT code, r²SCAN single point with Bader charges (6 atoms, 648 k-points): 30 s on 4 vCPUs (AMD EPYC)."]}}